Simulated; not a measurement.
{"formula": "LiBaAgAs2", "space_group": "I-4m2", "property": "plasma frequency and Fermi velocity", "method": {"name": "r²SCAN", "program": "The DFT code and BoltzTraP2 26.3.1", "known_error": "In our tests on 28 metals, its plasma frequencies missed the measured ones by 13% in the median and were mostly too high, most of all in the magnets Fe and FeSn, at 1.7 and 2.6 times the measured."}, "notes": ["BoltzTraP2 interpolated the bands from 1183 irreducible k-points. The sums over the Fermi surface are at 300 K, without spin–orbit coupling. The plasma frequency is Drude's, unscreened. All electrons are taken to have one mean free path λ, which isn't calculated. Correlations that make electrons heavier are left out."], "caution": "Some of these results are doubtful; see the notes after them.", "values": {"plasma_frequency_eV": 1.29, "rms_fermi_velocity_1e5_m_per_s": 3.64, "resistivity_times_mean_free_path_1e-16_ohm_m2": 115, "lowest_plasma_frequency_eV": 1.22, "highest_plasma_frequency_eV": 1.41, "resistivity_times_mean_free_path_along_best_axis_1e-16_ohm_m2": 91.1, "resistivity_times_mean_free_path_along_worst_axis_1e-16_ohm_m2": 131}, "structure": {"cell": {"a": 4.577, "c": 10.862}, "sites": [["Li", "2a", 0, 0, 0], ["Ba", "2c", 0, 0.5, 0.25], ["Ag", "2b", 0, 0, 0.5], ["As", "4f", 0, 0.5, 0.6325]], "relaxed_in": "r²SCAN", "starting_structure": "a calculated one from the Open Quantum Materials Database"}, "ground_state": {"method": "r²SCAN", "program": "dft", "energy_above_hull_meV_per_atom": 0, "magnetic_order": "none"}, "notes_on_the_results": {"notes": ["The plasma frequency is 1.22 eV in the ab plane and 1.41 along c, with a root mean square of 1.29. On their own k-mesh, these sums have 0.11 states per eV and atom at the Fermi level.", "The resistivity times λ is 131 × 10⁻¹⁶ Ω m² in the ab plane and 91.1 along c, with a harmonic mean of 115.", "In this method it has few carriers, whose number rests on a slight overlap of the bands, so these figures are only rough."]}, "run_times": {"this_property": ["r²SCAN single point with band energies, 5 runs (5 atoms, 400 k-points): from 7 s (bands at 66 k-points) to 71 s (bands at 320 k-points) on 4 vCPUs, summing to 2.2 min.", "r²SCAN single point with band energies, 2 runs (5 atoms, 400 k-points): 7 s (bands at 399 k-points) and 16 s (bands at 1,183 k-points) on 16 vCPUs (Intel Xeon).", "BoltzTraP2, band interpolation and Boltzmann transport, 4 runs (5 atoms, 3 bands): from 3 s (66 irreducible k-points) to 11 s (1,183 irreducible k-points) on 4 vCPUs (AMD EPYC), summing to 22 s.", "Together these used 16 vCPU-minutes."]}}